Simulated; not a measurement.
{"material": "amorphous SiO₂/largely crystalline HfO₂ with an oxide layer of 75% Sm and 25% Ga", "family": "dipole layers between amorphous silica and largely crystalline hafnia", "design": {"dopant": "Sm", "codopant": "Ga", "share": 25}, "added_cations_1e14_per_cm2": {"Ga": 1.81, "Sm": 5.44}, "method": "Learned potentials made this structure. NEP89 quenched the two films, and PET-MAD relaxed them, and then, with every mass set to 25 u, melted the middle of the stack at 5000 K, held it at 3200 K for 4.5 ps, cooled it to 1400 K in 9 ps and then to 100 K, and relaxed it. r²SCAN in our DFT code at 500 eV (PAW, Γ point, dipole correction) then relaxed it for up to 12 steps, towards 0.12 eV/Å. Atoms tagged 0 stayed where the potentials put them, and those tagged 2 moved as one body. The undoped stacks' and crystalline oxides' values were calculated beforehand in our DFT code, with the same PAW files. A threshold shift is the vacuum step of a blank, which is the same stack with a layer of HfO₂, less this stack's. The learned potential is poor for open 4f shells, so it melted Y in place of Sm, and only the DFT relaxation tells the two apart. There Sm is trivalent, with its 4f electrons held in the core, so their levels are left out of the gap.", "check_against_measurements": "This method missed its check: for six elements, differences between mean shifts were 0.32 V off, where 0.25 was allowed and predicting no change gives 0.44. That supports a large change's direction, and not its size. The other quantities are unchecked. No measured shift was compared for Ga. No measured shift was compared for Sm.", "limits": "There is no silicon channel, gate metal or fixed charge, and the layer was put at the interface by hand. The potentials have no explicit long-range electrostatics. PET-MAD's energies favour large dipoles more than r²SCAN's do, so it probably exaggerates differences between layers. The slab's free faces can set its gap. The melt's height is fixed by an assumed volume for each oxide, which the added thickness mostly repeats.", "note": "This is one small glass. Its step scatters from glass to glass by 0.6 to 1.2 V, depending on the layer, so only the mean of many is a prediction. A state's shares are as our DFT code divides it among the atoms, and another division would give other shares.", "caution": "Some of these results are doubtful; see the notes after them.", "zero_of_the_shifts": "The blank only adds HfO₂ to HfO₂, which should shift nothing, yet its vacuum step lies 0.26 ± 0.05 V from that of the stack with no layer, for an unknown cause. So the zero of these shifts is unsure by about that much, and those from the blank were mostly more negative than the measured ones.", "threshold_shift_of_all_cells_V": {"mean": -0.354, "standard_error": 0.072, "cells": 126, "mean_from_the_stack_with_no_layer": -0.102}, "left_out_of_the_mean_because": "the gap was under 0.2 eV", "r2SCAN": {"vacuum_step_hafnia_less_silica_eV": -3.247, "slab_gap_eV": 0.072, "highest_filled_state_shares": {"Si": 0.05, "O": 0.95, "Hf": 0.0, "Sm": 0.0, "Ga": 0.0}, "lowest_empty_state_shares": {"Si": 0.08, "O": 0.59, "Hf": 0.05, "Sm": 0.04, "Ga": 0.24}, "threshold_shift_V": 1.226, "largest_force_left_eV_per_angstrom": 0.914, "dopants": {"Ga": {"effective_coordination_number": 3.32, "oxygen_bond_angstrom": 1.844, "share_of_its_oxygens_on_Si": 1.0, "share_of_its_oxygens_on_Hf": 0.0}, "Sm": {"effective_coordination_number": 5.1, "oxygen_bond_angstrom": 2.294, "share_of_its_oxygens_on_Si": 0.38, "share_of_its_oxygens_on_Hf": 0.69}}, "Si_O_Si_bridges": 40, "oxygens_on_one_Si": 16, "O_O_bonds": 0}, "structure_from_the_learned_potentials": {"cell_angstrom": [10.5, 10.5, 29.0], "elements": "Si O O Si O O Si O O O O O O O O O O O Si Si O Si O O O O Si Si O O Si O O Si Si O Si O Si Si O O O O Si Si O O O O O O O Si Si O O O Si Si Si O O Si O O O Si O O O Si O Hf Hf O Hf O O O Hf O O Hf O O O O O O Hf Hf Hf O O O O Hf O Hf Hf O O Hf Hf O O Hf O Hf Hf O Hf O Hf O Hf O O O O O Hf O O Hf O O O Hf O O O O O O O O O O O Hf O Hf O O O Sm O O O Sm O Sm O Ga O Sm O Ga Sm O Sm O", "tags": "11011001011100100110111101100100010001010000011110010010001101101000101011122212211221222112121122221112122112222112111122112212112121122122111211111111111111111111", "positions_angstrom": [[3.979, 10.382, 11.41], [2.914, 4.17, 11.56], [6.627, 9.704, 5.422], [7.111, 7.922, 14.243], [5.032, 3.008, 12.662], [6.718, 4.893, 7.616], [4.509, 2.993, 8.329], [5.874, 2.938, 9.182], [7.6, 8.615, 7.713], [8.271, 8.09, 15.348], [6.263, 6.514, 14.239], [7.094, 9.834, 10.045], [5.556, 5.339, 5.278], [1.045, 4.351, 5.939], [4.113, 9.805, 9.913], [8.348, 3.036, 8.279], [1.243, 9.675, 5.553], [7.566, 4.352, 10.384], [1.674, 8.3, 11.935], [0.204, 8.68, 6.329], [2.95, 9.372, 12.264], [4.65, 6.26, 13.885], [10.092, 0.193, 10.08], [3.469, 6.455, 9.949], [4.457, 6.346, 7.398], [3.609, 7.416, 14.226], [3.271, 5.764, 11.401], [7.862, 9.688, 6.498], [9.864, 2.401, 6.242], [9.134, 5.489, 11.94], [4.021, 10.445, 8.438], [7.293, 3.114, 5.83], [2.915, 6.08, 5.305], [8.538, 3.966, 11.66], [3.371, 5.82, 8.461], [4.822, 3.277, 6.749], [7.117, 3.914, 8.859], [8.556, 0.49, 12.356], [1.555, 5.878, 6.195], [3.523, 2.781, 12.206], [3.652, 4.265, 8.878], [3.831, 10.454, 5.318], [1.917, 5.953, 7.776], [3.85, 1.557, 8.528], [6.113, 4.17, 6.277], [9.802, 1.093, 11.431], [6.992, 7.156, 10.0], [6.068, 9.119, 14.658], [4.226, 5.004, 14.819], [1.891, 1.73, 6.171], [5.171, 9.845, 7.457], [9.475, 2.692, 11.22], [8.015, 0.734, 6.987], [0.844, 2.901, 6.675], [1.324, 1.459, 13.778], [9.223, 9.119, 5.82], [2.683, 10.059, 7.603], [0.941, 3.118, 8.289], [0.011, 9.192, 9.522], [7.589, 8.499, 9.309], [2.395, 0.167, 6.116], [2.119, 6.722, 12.059], [2.652, 2.351, 13.531], [8.362, 2.306, 6.808], [0.515, 8.515, 13.005], [4.749, 7.971, 5.399], [0.517, 7.113, 5.937], [4.431, 6.442, 5.784], [1.24, 8.634, 10.405], [0.293, 8.938, 7.936], [0.635, 0.979, 12.368], [5.069, 9.499, 5.858], [10.12, 0.423, 19.99], [6.388, 2.475, 19.643], [9.278, 0.577, 18.034], [3.702, 9.241, 21.902], [4.82, 7.492, 22.191], [6.185, 0.49, 23.663], [5.083, 5.772, 18.104], [3.701, 5.746, 21.903], [4.818, 0.491, 22.188], [7.805, 5.567, 17.841], [4.732, 0.36, 16.112], [7.483, 9.235, 23.292], [3.702, 2.244, 21.901], [10.332, 3.935, 20.006], [8.953, 5.738, 21.903], [6.229, 2.236, 21.705], [8.627, 0.485, 23.714], [7.618, 4.117, 19.847], [1.107, 5.73, 19.547], [2.235, 9.24, 23.296], [8.993, 3.939, 18.26], [3.378, 3.993, 23.715], [7.601, 7.66, 19.3], [5.057, 4.059, 20.095], [8.627, 3.984, 23.713], [4.817, 3.994, 22.189], [8.632, 7.487, 23.72], [7.48, 2.235, 23.289], [6.683, 0.023, 16.001], [7.623, 8.201, 12.67], [2.165, 0.3, 19.401], [2.232, 2.242, 23.291], [3.847, 7.406, 18.29], [0.936, 3.992, 23.665], [8.954, 9.235, 21.902], [0.912, 9.192, 19.614], [5.12, 7.474, 20.073], [10.071, 7.487, 22.194], [10.067, 3.987, 22.19], [0.983, 9.23, 21.712], [7.482, 5.736, 23.292], [7.959, 2.025, 18.521], [6.31, 9.154, 19.56], [3.384, 7.494, 23.722], [1.242, 2.282, 19.512], [10.32, 7.41, 20.016], [1.665, 0.123, 14.682], [5.338, 10.293, 12.303], [6.231, 9.233, 21.708], [6.19, 7.487, 23.665], [3.803, 4.074, 18.476], [7.376, 10.056, 17.901], [6.186, 3.99, 23.663], [2.232, 5.742, 23.295], [5.406, 0.585, 19.965], [0.979, 2.235, 21.707], [2.352, 4.085, 19.896], [8.83, 2.349, 14.818], [6.23, 5.737, 21.707], [3.072, 8.143, 16.573], [0.98, 5.736, 21.709], [8.618, 3.568, 16.224], [7.96, 3.518, 13.171], [3.378, 0.493, 23.713], [8.952, 2.234, 21.899], [4.882, 9.134, 18.19], [0.941, 7.486, 23.67], [0.936, 0.492, 23.664], [5.221, 2.597, 18.011], [6.595, 5.861, 19.49], [10.411, 5.475, 17.966], [10.068, 0.486, 22.19], [10.441, 2.228, 17.968], [2.638, 2.478, 18.011], [4.642, 5.972, 12.289], [3.958, 0.718, 18.142], [8.935, 0.49, 15.886], [2.275, 7.621, 19.488], [2.578, 5.646, 17.783], [5.974, 3.624, 14.327], [0.263, 2.41, 14.515], [2.148, 6.346, 15.716], [3.44, 1.413, 11.307], [7.087, 10.003, 11.835], [0.334, 7.364, 15.86], [3.656, 9.504, 14.758], [10.299, 9.291, 17.882], [8.227, 6.888, 11.298], [9.169, 7.242, 17.542], [6.815, 1.717, 14.982], [10.316, 9.156, 14.886], [9.185, 8.236, 9.913]]}, "structure_after_r2SCAN": {"cell_angstrom": [10.5, 10.5, 29.0], "elements": "Si O O Si O O Si O O O O O O O O O O O Si Si O Si O O O O Si Si O O Si O O Si Si O Si O Si Si O O O O Si Si O O O O O O O Si Si O O O Si Si Si O O Si O O O Si O O O Si O Hf Hf O Hf O O O Hf O O Hf O O O O O O Hf Hf Hf O O O O Hf O Hf Hf O O Hf Hf O O Hf O Hf Hf O Hf O Hf O Hf O O O O O Hf O O Hf O O O Hf O O O O O O O O O O O Hf O Hf O O O Sm O O O Sm O Sm O Ga O Sm O Ga Sm O Sm O", "tags": "11011001011100100110111101100100010001010000011110010010001101101000101011122212211221222112121122221112122112222112111122112212112121122122111211111111111111111111", "positions_angstrom": [[4.003, 10.656, 11.268], [2.72, 4.4, 11.463], [6.627, 9.704, 5.422], [6.761, 8.462, 14.12], [4.943, 3.256, 12.27], [6.718, 4.893, 7.616], [4.509, 2.993, 8.329], [5.877, 2.937, 9.201], [7.6, 8.615, 7.713], [7.741, 9.076, 15.268], [6.093, 6.999, 14.279], [7.095, 10.111, 9.866], [5.556, 5.339, 5.278], [1.045, 4.351, 5.939], [4.144, 9.835, 9.904], [8.348, 3.036, 8.279], [1.243, 9.675, 5.553], [7.508, 4.599, 10.276], [1.783, 8.546, 11.891], [0.204, 8.68, 6.329], [3.049, 9.613, 12.154], [4.491, 6.573, 14.073], [10.098, 0.413, 9.921], [3.523, 6.515, 9.933], [4.457, 6.346, 7.398], [3.466, 7.761, 14.349], [3.237, 5.939, 11.413], [7.862, 9.688, 6.498], [9.864, 2.401, 6.242], [9.124, 5.747, 11.853], [4.021, 10.445, 8.438], [7.293, 3.114, 5.83], [2.915, 6.08, 5.305], [8.459, 4.258, 11.539], [3.371, 5.82, 8.461], [4.822, 3.277, 6.749], [7.117, 3.914, 8.859], [8.632, 0.661, 12.178], [1.555, 5.878, 6.195], [3.414, 3.001, 11.943], [3.652, 4.265, 8.878], [3.831, 10.454, 5.318], [1.917, 5.953, 7.776], [3.85, 1.557, 8.528], [6.113, 4.17, 6.277], [9.802, 1.39, 11.203], [6.892, 7.445, 10.096], [5.622, 9.593, 14.342], [4.174, 5.317, 15.056], [1.891, 1.73, 6.171], [5.171, 9.845, 7.457], [9.376, 2.959, 11.111], [8.015, 0.734, 6.987], [0.844, 2.901, 6.675], [1.163, 2.045, 13.59], [9.223, 9.119, 5.82], [2.683, 10.059, 7.603], [0.941, 3.118, 8.289], [-0.014, 9.368, 9.469], [7.543, 8.688, 9.296], [2.395, 0.167, 6.116], [2.11, 6.963, 12.0], [2.664, 2.621, 13.379], [8.362, 2.306, 6.808], [0.826, 8.813, 13.137], [4.749, 7.971, 5.399], [0.517, 7.113, 5.937], [4.431, 6.442, 5.784], [1.189, 8.885, 10.432], [0.293, 8.938, 7.936], [0.58, 1.326, 12.225], [5.069, 9.499, 5.858], [10.042, 1.412, 19.57], [6.193, 3.375, 19.139], [9.184, 1.477, 17.652], [3.515, 10.194, 21.408], [4.632, 8.446, 21.696], [5.998, 1.443, 23.169], [4.922, 6.74, 17.595], [3.514, 6.699, 21.408], [4.63, 1.445, 21.694], [7.632, 6.493, 17.468], [4.619, 1.257, 15.478], [7.296, 10.188, 22.797], [3.515, 3.197, 21.406], [10.162, 4.907, 19.54], [8.766, 6.692, 21.408], [6.042, 3.189, 21.21], [8.44, 1.439, 23.219], [7.417, 5.0, 19.4], [0.972, 6.647, 19.06], [2.047, 10.193, 22.801], [8.808, 4.852, 17.821], [3.191, 4.946, 23.22], [7.359, 8.506, 19.112], [4.856, 4.983, 19.546], [8.44, 4.937, 23.218], [4.63, 4.947, 21.694], [8.445, 8.44, 23.225], [7.292, 3.188, 22.795], [6.486, 0.408, 15.712], [7.56, 8.587, 12.665], [2.064, 1.294, 18.981], [2.045, 3.195, 22.796], [3.649, 8.323, 17.773], [0.749, 4.945, 23.17], [8.767, 10.188, 21.408], [0.897, 10.14, 19.161], [4.842, 8.475, 19.564], [9.884, 8.44, 21.7], [9.88, 4.94, 21.695], [0.796, 10.184, 21.217], [7.295, 6.689, 22.797], [7.817, 2.875, 18.172], [6.129, 10.041, 19.093], [3.196, 8.447, 23.227], [1.106, 3.239, 19.025], [10.173, 8.339, 19.526], [1.28, 0.808, 14.625], [5.377, 10.806, 12.07], [6.043, 10.186, 21.213], [6.003, 8.44, 23.17], [3.664, 5.018, 17.821], [7.396, 10.797, 17.621], [5.999, 4.943, 23.168], [2.045, 6.695, 22.8], [5.206, 1.476, 19.43], [0.792, 3.189, 21.212], [2.22, 5.003, 19.347], [8.72, 3.029, 14.59], [6.043, 6.69, 21.212], [2.52, 9.146, 16.328], [0.793, 6.689, 21.214], [8.3, 4.347, 15.87], [7.743, 3.875, 12.971], [3.191, 1.446, 23.219], [8.764, 3.188, 21.404], [4.964, 9.922, 17.415], [0.753, 8.44, 23.176], [0.749, 1.445, 23.17], [5.106, 3.515, 17.436], [6.367, 6.73, 19.036], [10.295, 6.366, 17.442], [9.881, 1.439, 21.695], [10.288, 3.188, 17.509], [2.447, 3.433, 17.435], [4.47, 6.098, 12.496], [3.763, 1.641, 17.515], [8.993, 1.232, 15.622], [2.165, 8.534, 19.099], [2.398, 6.622, 17.382], [5.557, 3.645, 14.237], [0.127, 3.172, 14.049], [1.458, 7.181, 15.364], [3.265, 1.587, 11.136], [7.067, 10.355, 11.635], [-0.296, 8.298, 15.442], [3.32, 10.114, 14.486], [10.285, 10.259, 17.545], [8.186, 7.161, 11.308], [8.96, 8.306, 17.359], [6.93, 1.944, 14.593], [9.869, 10.006, 14.209], [9.141, 8.465, 9.949]]}, "notes_on_the_results": {"known_limit": "Where our DFT code holds a lanthanide's 4f shell in the core, it uses pslibrary's PAW files with an added f projector. That projector was set by agreement with VASP, so a repeat in VASP isn't wholly independent. "}, "run_times": ["melt and quench of 2 cells with the learned potential PET-MAD, 64 runs (164 atoms): 3,313 to 5,301 s each on 4 vCPUs (AMD EPYC, Intel Xeon).", "r²SCAN relaxation in our DFT code, 128 runs (164 atoms): 157 to 1,051 s each on 16 vCPUs (AMD EPYC, Intel Xeon).", "HSE06 single point in our DFT code, 4 runs (164 atoms): 526 to 1,251 s each on 16 vCPUs (AMD EPYC, Intel Xeon)."]}